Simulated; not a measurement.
{"formula": "YMgPd2As2", "space_group": "P6_3/mmc", "property": "plasma frequency and Fermi velocity", "method": {"name": "r²SCAN", "program": "The DFT code and BoltzTraP2 26.3.1", "known_error": "In our tests on 28 metals, its plasma frequencies missed the measured ones by 13% in the median and were mostly too high, most of all in the magnets Fe and FeSn, at 1.7 and 2.6 times the measured."}, "notes": ["BoltzTraP2 interpolated the bands from 1408 irreducible k-points. The sums over the Fermi surface are at 300 K, without spin–orbit coupling. The plasma frequency is Drude's, unscreened. All electrons are taken to have one mean free path λ, which isn't calculated. Correlations that make electrons heavier are left out."], "values": {"plasma_frequency_eV": 4.44, "rms_fermi_velocity_1e5_m_per_s": 7.85, "resistivity_times_mean_free_path_1e-16_ohm_m2": 20.1, "lowest_plasma_frequency_eV": 3.34, "highest_plasma_frequency_eV": 6.08, "resistivity_times_mean_free_path_along_best_axis_1e-16_ohm_m2": 11.1, "resistivity_times_mean_free_path_along_worst_axis_1e-16_ohm_m2": 33.8}, "structure": {"cell": {"a": 4.278, "c": 13.804}, "sites": [["Y", "2b", 0, 0, 0.25], ["Mg", "2a", 0, 0, 0], ["Pd", "4f", "1/3", "2/3", 0.0964], ["As", "4f", "1/3", "2/3", 0.6251]], "relaxed_in": "r²SCAN", "starting_structure": "a calculated one, made by putting other elements into a structure from the Materials Project or the Crystallography Open Database and relaxing it with the learned potential PET-OMat"}, "ground_state": {"method": "r²SCAN", "program": "dft", "energy_above_hull_meV_per_atom": 61, "magnetic_order": "none"}, "notes_on_the_results": {"notes": ["The plasma frequency is 3.34 eV in the ab plane and 6.08 along c, with a root mean square of 4.44. On their own k-mesh, these sums have 0.22 states per eV and atom at the Fermi level.", "The resistivity times λ is 33.8 × 10⁻¹⁶ Ω m² in the ab plane and 11.1 along c, with a harmonic mean of 20.1."]}, "run_times": {"this_property": ["r²SCAN single point with band energies (12 atoms, 243 k-points, bands at 48 k-points): 27 s on 4 vCPUs (Intel Xeon).", "r²SCAN single point with band energies, 9 runs (12 atoms, 243 k-points): from 10 s (bands at 81 k-points) to 68 s (bands at 320 k-points) on 16 vCPUs, summing to 4.8 min.", "BoltzTraP2, band interpolation and Boltzmann transport, 5 runs (12 atoms, 10 bands): from 7 s (208 irreducible k-points) to 30 s (1,408 irreducible k-points) on 4 vCPUs (AMD EPYC), summing to 70 s.", "Together these used 84 vCPU-minutes."]}}